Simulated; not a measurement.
{"material": "amorphous Si₈₅H₈C₇ at 2.114 g/cm³", "nominal_atomic_percent": {"C": 7.0, "H": 8.0, "Si": 85.0}, "how_its_cells_were_made": "Learned potentials (NEPs) cooled 6 melts of about 105 atoms (starting temperature 2400 to 2500 K) at 5.3 to 89 K/ps, at the stated density. Of several coolings of each, the amorphous one of lowest energy was annealed by the learned potential PET-MAD. The amorphous ones were 5 from NEP89 and 1 from the NEP fitted to PBEsol. VASP, in r²SCAN+rVV10 without spin, then relaxed each glass's atoms at 0 K. Springs hindered gas molecules from forming while it was hot. The density is an input. So fast a quench leaves far more dangling bonds than a real film has, and the composition may really crystallise or unmix.", "cell": "Number 4 of 6. One cell's values scatter about the glass's.", "atoms_in_the_cell": {"C": 7, "H": 10, "Si": 91}, "structure": {"method": "A learned potential's quench, last relaxed in r²SCAN+rVV10 by our DFT code.", "cubic_cell_side_angstrom": 12.768, "positions_angstrom": {"C": [[4.92, 1.9, 6.9], [4.3, 11.83, 10.79], [3.91, 0.0, 9.66], [5.89, 1.04, 7.31], [5.19, 3.35, 7.08], [6.41, 3.14, 3.31], [5.4, 4.34, 6.16]], "H": [[7.81, 7.84, 9.38], [4.22, 1.03, 9.88], [4.44, 12.48, 8.75], [4.03, 12.24, 11.77], [5.66, 12.74, 7.27], [5.35, 3.6, 8.13], [3.83, 10.84, 10.7], [5.38, 11.66, 10.8], [5.92, 5.96, 8.3], [4.9, 9.55, 8.72]], "Si": [[2.74, 4.12, 4.41], [7.45, 12.63, 4.66], [9.7, 1.43, 2.85], [10.13, 5.91, 5.02], [10.93, 11.71, 6.59], [3.3, 10.87, 1.31], [0.72, 9.87, 11.41], [6.1, 5.96, 6.81], [0.93, 12.29, 11.36], [0.3, 12.19, 2.57], [9.77, 10.16, 12.7], [9.69, 10.09, 2.24], [5.24, 11.89, 4.26], [3.42, 7.11, 9.97], [0.95, 3.76, 8.2], [1.37, 1.46, 7.56], [6.89, 0.08, 1.15], [7.6, 10.13, 7.27], [11.92, 9.95, 5.25], [0.4, 6.4, 2.54], [11.72, 11.13, 8.72], [2.73, 9.39, 3.14], [1.89, 12.72, 0.83], [3.98, 7.81, 12.19], [0.79, 8.61, 2.11], [1.77, 5.33, 0.92], [5.5, 11.16, 2.01], [5.8, 2.21, 1.7], [2.2, 9.12, 0.26], [2.01, 3.49, 2.32], [4.68, 8.08, 3.66], [8.57, 12.19, 6.71], [8.35, 8.46, 3.25], [11.66, 3.65, 0.76], [11.32, 3.64, 8.48], [8.6, 8.84, 5.57], [1.67, 6.24, 4.59], [7.79, 2.18, 4.21], [10.11, 1.93, 0.5], [8.75, 3.18, 11.7], [2.25, 7.77, 6.28], [11.72, 4.16, 4.85], [1.3, 10.73, 8.3], [12.16, 0.88, 6.11], [7.13, 4.78, 2.39], [0.22, 5.04, 11.89], [1.56, 5.46, 9.81], [10.72, 8.0, 5.89], [6.83, 3.84, 0.22], [10.11, 12.47, 12.27], [2.05, 12.7, 9.3], [6.32, 8.97, 2.19], [7.65, 1.38, 7.79], [10.53, 2.01, 9.98], [6.28, 8.43, 12.6], [8.46, 3.01, 6.32], [11.14, 6.54, 12.15], [10.97, 5.8, 1.6], [5.07, 4.1, 4.32], [4.73, 7.84, 6.08], [11.93, 1.08, 3.73], [3.48, 0.61, 3.97], [2.06, 11.47, 3.98], [7.02, 6.26, 11.78], [1.77, 8.84, 9.59], [11.57, 12.76, 10.5], [5.06, 5.92, 2.78], [1.68, 10.18, 6.02], [0.98, 4.43, 5.94], [8.31, 9.26, 9.36], [9.23, 5.49, 11.04], [9.89, 5.55, 8.68], [5.25, 9.81, 7.29], [12.57, 3.1, 2.87], [10.66, 9.17, 9.42], [11.26, 7.39, 8.06], [10.76, 2.71, 6.4], [8.18, 1.55, 10.07], [0.83, 7.18, 8.28], [4.04, 5.82, 0.61], [11.37, 8.85, 11.62], [7.82, 12.54, 11.7], [11.95, 10.17, 2.86], [9.04, 6.16, 2.95], [8.61, 12.15, 2.69], [8.5, 5.34, 6.71], [3.35, 1.02, 6.29], [3.34, 1.66, 1.85], [3.87, 11.36, 6.17], [7.7, 10.11, 11.5], [5.24, 4.8, 11.53]]}}, "density": {"method": "It's an input.", "g_per_cm3": 2.11}, "pressure": {"method": "The static pressure at that density, in r²SCAN+rVV10 by our DFT code.", "known_error": "It was within 1.5 GPa of VASP's in 19 films. It depends on the quench, and isn't a prediction of a deposited film's stress.", "gpa": -1.9}, "thermal_conductivity": {"method": "Calculated by the harmonic theory of Allen and Feldman, in r²SCAN+rVV10 without spin, by our plane-wave PAW DFT code. That relaxed the cell's atoms again at its volume, to 0.003 eV/Å, and found its force constants by perturbation theory, at 500 eV and the k-point (¼, ¼, ¼). They were interpolated to 4×4×4 wavevectors. The long-ranged forces of the Born charges are left out in this cell, where the filled and empty levels at that k-point, which may be a defect's, lie within 0.5 eV, and the levels there are smeared by 0.05 eV. A mode's diffusivity sums its couplings to the others by the heat flux, and we gave that sum's delta function a Gaussian's standard deviation of 1.1 meV, which is four spacings of the lower half of the modes. The modes have Bose–Einstein statistics, and the structure is frozen at every temperature. Anharmonicity, the long free paths of sound waves, any electrons' heat and a film's interfaces are left out.", "known_error": "It failed its check, and can read far too low. For 17 films of silicon nitride, silicon and carbon at room temperature, it gave a median 0.7 of the measured value, and 0.4 to 1.0 for eight in ten. It told them apart no better than one constant does. Hydrogenated silicon came out at a third of the measured value, and a bulk diamond-like carbon at under a tenth. Three carbon films read 0.8 to 1.5 at room temperature, and 0.4 to 0.9 at 100 K.", "cautions": ["Some of these results are doubtful; see the notes after them."], "at_300_k_w_per_m_k": 0.655, "along_x_y_and_z_at_300_k_w_per_m_k": [0.672, 0.658, 0.634], "by_temperature_w_per_m_k": {"100 K": 0.4, "150 K": 0.522, "200 K": 0.59, "250 K": 0.63, "300 K": 0.655, "400 K": 0.682, "500 K": 0.695, "600 K": 0.703}, "notes_on_the_results": {"cautions": ["In this cell, halving or doubling the Gaussian changes the value at 100 K by 11%."]}}, "run_times": ["r²SCAN+rVV10 relaxation, perturbation theory and Allen–Feldman sums in our DFT code (108 atoms): 1,814 s on 16 vCPUs (AMD EPYC)."]}